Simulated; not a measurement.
{"property": "binding energies and charge levels of a defect pair", "host": "zinc-blende GaAs", "formula": "GaAs", "space_group": "F-43m", "defect": "B on a site of Ga next to Sn on a site of Ga", "symbol": "B_Ga–Sn_Ga", "method": "The defects' values and the gaps are calculated by DFT, and not measured. The main ones are the hybrid HSE06's, with r²SCAN's beside them where those were obtained. The program is the DFT code, a plane-wave PAW code, at 420 eV, with one mean-value k-point in each supercell. In every functional the cell is held at r²SCAN's lattice, and the host's sites and the distances between them are r²SCAN's. At each charge r²SCAN relaxed many starts in the small cell (sites, bonds made or broken, spins and random moves), and the best of those in the main cell. HSE06 then relaxed the best few at the charges that might be stable, with further starts where a carrier might settle on one atom. In the main cell the lowest states' energies add r²SCAN's change from that k-point to a 2×2×2 mesh. Charged cells have Kumagai and Oba's correction (Phys. Rev. B 89, 195205), by our own code, with the static permittivity. Band edges are the perfect crystal's in the same functional, a hybrid's from a coarse mesh plus r²SCAN's change to a fine one, and they aren't shifted to the measured gap. As a check of the size, r²SCAN's lowest structures were relaxed again in the large cell. There is no spin–orbit coupling, dispersion term or vibrational energy. Each run's spin is collinear and fixed. Open shells with no net spin were tried only on dangling bonds in a covalent crystal, or where some moments had turned over by themselves. Holes on separate anions were mostly tried only with parallel spins, so their net spin is undecided.", "known_error": "Against 60 measured levels of pairs, most of them in Si and none a deep one in an oxide, this method's HSE06 missed by 0.09 eV on average and by at most 0.42, so close levels or spins may be in the wrong order, and 14 of the 60 came out metastable or at or beyond a band's edge. Against 18 measured binding energies HSE06 missed by 0.21 eV on average and by at most 0.74, nearly always binding too strongly. Other functionals' values weren't checked against measurements. Levels in wide-gap oxides and nitrides are probably less sure, since they move with the share of exact exchange. The large cell moved about 95% of r²SCAN's levels and bindings by 0.09 eV or less, though it tends to move a layered host's further. Searching 61 defects again, with three times the random moves, found a lower state in HSE06 for 5 of them, by 0.2 to 0.5 eV, and at 7 of 183 stable charges.", "definitions": "The two parts are nearest neighbours of their kinds of site, and an interstitial lies beside its partner or on an atom beside it. A binding energy is the separate parts' energy less the pair's, so it's positive where they attract. At a fixed charge the parts share it in the cheapest way that their counted states allow, which may leave a hole (h⁺) or an electron (e⁻) to the crystal. At a given Fermi level each has its own stable charge, and electrons come and go at that level. A neutral defect is the lowest of its neutral state and its charged ones with their carriers given to the crystal, at the band's edge or self-trapped. Each charge has the lowest sites, shape and spin that were found for it, so a level may join states on unlike sites. Levels are thermodynamic. Stable charges, structures and unlabelled values are HSE06's. A level at or just beyond an edge is of a localised state, and may lie inside the real gap, above all where HSE06's is too narrow. Another functional's values are for the same charges, from its own valence band, and may lie outside its own gap. They're left out where no such state was obtained in it, or its lowest isn't counted. A state isn't counted if a carrier has over 30% of its weight spread on the far half of the atoms, so shallow, hydrogen-like levels are missing, and such a donor or acceptor shows as charged across the gap. Nor is one in which the host breaks down at an extreme charge, by joining its anions with more holes than the parts bring or by further atoms leaving their sites, though most that have a milder charge's shape do count, as do most pairs with v_O at +2. Such states weren't searched in full. A state's energy is its cell's less the perfect cell's, with its electrons exchanged at the valence band's top and no reservoir for its atoms. Its nearest atoms are in Å from its middle. An atom's moment is the spin in its share of the cell, which can be a neighbour's dangling bond's. A small v is a vacancy.", "notes_with_values_in_HSE06_unless_they_name_another_method": [], "band_gap_eV": {"HSE06": 1.35, "r2SCAN": 0.96}, "binding_energies": {"at_fixed_charge": [{"reaction": "B_Ga(0) + Sn_Ga(+1) → B_Ga–Sn_Ga(+1)", "binding_eV": {"HSE06": 0.03, "r2SCAN": 0.04, "r2SCAN_in_the_large_cell": 0.03}}], "by_fermi_level_in_HSE06": [{"fermi_level": "the valence band's top", "reaction": "B_Ga(0) + Sn_Ga(+1) → B_Ga–Sn_Ga(+1)", "binding_eV": {"HSE06": 0.03}}, {"fermi_level": "mid-gap", "reaction": "B_Ga(0) + Sn_Ga(+1) → B_Ga–Sn_Ga(+1)", "binding_eV": {"HSE06": 0.03}}, {"fermi_level": "the conduction band's bottom", "reaction": "B_Ga(0) + Sn_Ga(+1) → B_Ga–Sn_Ga(+1)", "binding_eV": {"HSE06": 0.03}}], "between_neutral_defects_in_HSE06": {"binding_eV": {"HSE06": 0.03}, "with_their_carriers_in_the_crystal": ["B_Ga–Sn_Ga(+1)", "Sn_Ga(+1)"]}, "further_apart_in_r2SCAN": {"charge": 1, "about": "Some pairings beyond nearest neighbours, on the nearest pair's kinds of site, each relaxed once at its spin, with no search. A negative energy means that it's bound more strongly.", "pairings": [{"sites_apart_Å": 5.67, "energy_above_the_nearest_pair_eV": {"r2SCAN": 0.03}}]}}, "stable_charges_in_HSE06": [1], "charge_transition_levels": [], "parts_alone": {"B_Ga": {"stable_charges_in_HSE06": [0], "charge_transition_levels": []}, "Sn_Ga": {"stable_charges_in_HSE06": [1], "charge_transition_levels": []}}, "states": [{"method": "HSE06, with r²SCAN's change to the finer mesh in its energy", "charge": 1, "stable_for_fermi_levels_eV": [0.0, 1.35], "net_spin_μB": 0, "structure": "One B lies on a 4-fold site of Ga, with 4 As at 2.15 to 2.17 Å. One Sn lies on a 4-fold site of Ga, with 4 As at 2.59 to 2.63 Å. Those two atoms are 3.97 Å apart.", "energy_eV": {"HSE06": 1384.445}, "of_which_Kumagai_Oba_correction_eV": 0.088, "nearest_atoms": ["B 1.40 -1.40 0.01", "Sn -1.40 1.40 -0.01", "As 2.64 -0.14 1.24", "As 0.13 -2.64 1.24", "As 2.64 -2.64 -1.26", "As 0.20 -0.20 -1.33", "As 0.04 2.95 1.48", "As -2.95 -0.04 1.49", "As -2.92 2.92 -1.50"]}], "search": {"charges_tried": [-1, 0, 1, 2, 3], "r2SCAN_relaxations_in_the_small_cell": 198, "r2SCAN_relaxations_in_the_main_cell": 10, "HSE06_relaxations": 1}, "host_crystal": {"lattice": "relaxed in r²SCAN", "primitive_cell_Å": ["2.8335 -2.8335 0.0000", "-2.8335 0.0000 -2.8333", "2.8335 2.8335 0.0000"], "atoms_Å": ["Ga 0.0000 0.0000 0.0000", "As 1.4167 -1.4167 -1.4167"], "static_permittivity_in_r2SCAN_xx_yy_zz": [13.6, 13.6, 13.6], "supercells": {"small": {"atoms": 64, "nearest_image_Å": 11.3}, "main": {"atoms": 216, "nearest_image_Å": 17.0, "matrix": [[3, 6, 3], [3, 0, 3], [3, 0, -3]], "k_point": [0.23, -0.23, -0.25]}, "large": {"atoms": 440, "nearest_image_Å": 23.7}}}, "run_times": ["search of many r²SCAN relaxations, four at a time, in the small cell, 8 runs (64 atoms): 676 to 2,369 s each on 16 vCPUs (AMD EPYC, Intel Xeon).", "r²SCAN relaxation, in the main cell: 72 s on 32 vCPUs (AMD EPYC).", "r²SCAN relaxation, in the main cell, 11 runs: 6 to 18 s each on one H100.", "HSE06 band edges, in the primitive cell (2 atoms): 15 s on 32 vCPUs (AMD EPYC).", "r²SCAN band edges, in the primitive cell, 2 runs (2 atoms): 6 to 25 s each on 32 vCPUs (AMD EPYC).", "HSE06 relaxation, in the main cell, 2 runs: 16 to 19 s each on one H100.", "r²SCAN single point, in the main cell on 2×2×2 k-points: 273 s on 32 vCPUs (AMD EPYC).", "r²SCAN single point, in the main cell on 2×2×2 k-points, 6 runs: 10 to 11 s each on one H100.", "r²SCAN single point, in the main cell: 5 s on one H100.", "r²SCAN relaxation, in the large cell, 2 runs: 14 to 17 s each on one H100."]}